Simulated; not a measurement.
{"property": "core-level binding energies and their shifts (XPS)", "surface": "bare Rh(111)", "species": "SiMe3Cl (chlorotrimethylsilane), after a reaction on the surface. It is split into C2H6Si (bonded to the surface's Rh), CH3 (bonded to the surface's Rh) and Cl (bonded to the surface's Rh). Within the adsorbate 1 Si–C and 1 Si–Cl bonds opened.", "structure_from": "r²SCAN+rVV10 in our DFT code relaxed it, after a search with a learned potential. That search was for the whole adsorbate and met this product on the way, so other products may lie lower, and the barrier to it wasn't calculated. In that functional it lies at -2.03 eV from the clean slab and the free adsorbate.", "series": ["Core levels of the products of the adsorption of trimethylsilyl compounds, Me3SiX, on bare Rh(111), changing the group X", "Core levels of the products of the adsorption of the methylchlorosilanes on bare Rh(111), changing the number of Cl", "Core levels of the products of the adsorption of SiMe3Cl on the close-packed faces of bare metals, changing the metal"], "slab": "The slab was cut from the bulk crystal, with 4 atomic layers. The lowest 2 are held at the bulk's places. Here its cell has 64 Rh, Si, 3 C, 9 H and Cl in all, on 0.99 nm², which makes 1.01 of the added species per nm².", "definition": "A binding energy is the energy that takes one electron out of that atom's core shell, with the other electrons relaxed and the nuclei held, as in the main line of an X-ray photoelectron spectrum (XPS). It counts from the Fermi level. For a shift from a gas, the clean face's work function is added. A shift is this line less the other, so that a positive one is a higher binding energy. Its initial-state part is the change in the depth of the shell's Kohn–Sham level without a hole, and its final-state part is the rest, which is negative where the hole is better screened. Satellites, multiplets and vibrations are left out.", "method": "Plane-wave PAW DFT in VASP 6.6.1, in r²SCAN, RPBE and PBEsol, all on that one structure, with a cutoff of 450 eV, real-space projectors, Gaussian smearing of 0.15 eV, a Γ-centred 3×3 mesh, and the Coulomb kernel cut off across the vacuum. The PAW files are Rh, Si_GW, C, H and Cl_GW. Each energy is the difference of two self-consistent total energies, with and without the hole (ΔSCF). The hole is spherical and has no spin, and the rest of the core is frozen. The runs have no spin. The electron goes to the Fermi level. Our own classical correction, for a charge and its mirror image with the calculated dipole, takes out the repulsion of the hole's periodic images. Charges are Bader's, from critic2, and count the hole's own. They're only a rough guide to a shift, since a hole makes its atom's basin swell, and the border between two atoms of one element moves easily. So a species' gain of Bader electrons overstates what the hole draws from the slab, most of all where its atom is bonded to the surface. A bond here is a distance within about 0.4 Å of the sum of two covalent radii. For H that is 0.3 Å, so a line's fragment may be named without an H that bridges to the surface.", "scale": "The calculation gives only differences, so each functional is made to match one measured line of each element, which no shift depends on: Si 2p3/2 at 107.1 eV in SiH4 gas (our estimate from the 107.3 eV that Ozaki et al., 2016 give for Si 2p, which we take for the doublet's centre); Cl 2p3/2 at 207.39 eV in HCl gas (as given by Beach, 1985); C 1s at 290.84 eV in CH4 gas (as given by Wang and Chong, 2025); Rh 3d5/2 at 307.2 eV from the Fermi level in rhodium (as given by the X-Ray Data Booklet).", "known_errors": "Our lab check was on faces of metals, clean and with atoms or small molecules. r²SCAN missed 19 measured shifts of the substrate's own top atoms by 0.07 eV on average, or 20% of their mean size (RPBE by 0.06 eV and PBEsol by 0.06 eV), and by 0.1 at most, and had the right sign in 15 of the 15 of 0.2 eV or more. It missed 34 binding energies by 0.20 eV on average, or 0.05% (RPBE by 0.26 eV and PBEsol by 0.27 eV), and by 0.7 at most. In a change of those from one species or surface to another it missed by 0.29 eV, or 23% of the changes' mean size. That met our own marks. It had no case like this one, with such a species on this sort of substrate, so these values' errors may be larger. On the molecules by which we chose the PAW files, r²SCAN's shifts differed on average from those of all-electron PySCF, whose whole core relaxes, by 0.18 eV for Si (7%; 6 molecules; 0.11 eV in the final-state part alone), 0.09 eV for Cl (3%; 7 molecules; 0.03 eV in the final-state part alone) and 0.05 eV for C (1%; 10 molecules; 0.03 eV in the final-state part alone). No all-electron calculation has tested the frozen core of Rh. In tests on Al, Cu or Ru, a line moved by 0.02 eV on average and 0.07 at most with the holes twice as far apart, at the same coverage (6 holes, in PBEsol); by 0.01 eV on average and 0.02 at most with a finer k-mesh (6 holes, in PBEsol); by 0.04 eV on average and 0.14 at most with a cutoff of 600 eV and exact projectors (6 holes, in r²SCAN). At the top of a tall species the holes' distance moved one by 0.11 eV. No thicker slab of a metal was tested. No shift of a surface species from a free molecule was checked against measurements, and such a one also has the error of the face's vacuum level. The lines are for this coverage, and include the field of the species in the other cells. In three PBEsol tests outside metals, a quarter of the coverage moved a line by 0.14 to 0.37 eV, or 14 to 27% of the species' change to the vacuum level. A line also depends on its structure: bonds 0.02 Å shorter moved one molecule's Hf 4f by 0.22 eV.", "substrate": {"about": "Its own lines are of a hole in a supercell of 64 atoms of the bulk crystal, at the slab's calculated lattice. The scales' crystals have lattices of their own, so even a pure metal's line can differ a little from the one that sets its scale.", "binding_energy_eV": {"Rh 3d5/2": {"r²SCAN": 307.22, "RPBE": 307.22, "PBEsol": 307.22}}, "clean_face's_work_function_eV": {"r²SCAN": 5.14, "RPBE": 4.97, "PBEsol": 5.29}, "work_function_with_the_species_in_r²SCAN_eV": 4.41}, "lines": [{"line": "Si 2p3/2", "atom": "Si1", "which_is": "Si in C2H6Si, bonded to 2 C, and to 3 Rh of the surface", "atoms_like_it_with_itself": 1, "bond_lengths_ang": {"C": [1.88, 1.89], "surface Rh": [2.28, 2.36, 2.91]}, "height_over_the_clean_face's_outermost_heavy_atom_ang": 2.0, "binding_energy_eV": {"r²SCAN": 99.23, "RPBE": 99.3, "PBEsol": 99.35}, "shifts": [{"from": "free SiMe3Cl's Si bonded to 3 C and Cl", "eV": {"r²SCAN": -2.55, "RPBE": -2.54, "PBEsol": -2.25}, "initial-state_part_in_r²SCAN_eV": 0.57, "final-state_part_in_r²SCAN_eV": -3.12}], "in_r²SCAN": {"bader_charge_without_and_with_the_hole_e": [2.13, 0.98], "species'_gain_of_bader_electrons_with_the_hole": 1.51, "correction_for_the_hole's_images_already_included_eV": -0.01}}, {"line": "Cl 2p3/2", "atom": "Cl2", "which_is": "Cl, bonded to 3 Rh of the surface", "atoms_like_it_with_itself": 1, "bond_lengths_ang": {"surface Rh": [2.43, 2.45, 2.47]}, "height_over_the_clean_face's_outermost_heavy_atom_ang": 1.9, "binding_energy_eV": {"r²SCAN": 198.57, "RPBE": 198.63, "PBEsol": 198.69}, "shifts": [{"from": "free SiMe3Cl's Cl bonded to Si", "eV": {"r²SCAN": -1.62, "RPBE": -1.66, "PBEsol": -1.35}, "initial-state_part_in_r²SCAN_eV": 1.95, "final-state_part_in_r²SCAN_eV": -3.57}], "in_r²SCAN": {"bader_charge_without_and_with_the_hole_e": [-0.43, -0.03], "species'_gain_of_bader_electrons_with_the_hole": 0.66, "correction_for_the_hole's_images_already_included_eV": 0.0}}, {"line": "C 1s", "atom": "C3", "which_is": "C in CH3, bonded to 3 H, and to 2 Rh of the surface", "atoms_like_it_with_itself": 1, "bond_lengths_ang": {"H": [1.09, 1.09, 1.16], "surface Rh": [2.12, 2.31]}, "height_over_the_clean_face's_outermost_heavy_atom_ang": 1.9, "binding_energy_eV": {"r²SCAN": 283.85, "RPBE": 283.91, "PBEsol": 283.94}, "shifts": [{"from": "free SiMe3Cl's C bonded to 3 H and Si", "eV": {"r²SCAN": -1.16, "RPBE": -1.24, "PBEsol": -0.97}, "initial-state_part_in_r²SCAN_eV": 2.19, "final-state_part_in_r²SCAN_eV": -3.35}], "in_r²SCAN": {"bader_charge_without_and_with_the_hole_e": [-0.2, -1.07], "species'_gain_of_bader_electrons_with_the_hole": 0.79, "correction_for_the_hole's_images_already_included_eV": -0.01}}, {"line": "C 1s", "atom": "C4", "which_is": "C in C2H6Si, bonded to 3 H and Si", "atoms_like_it_with_itself": 2, "bond_lengths_ang": {"H": [1.09, 1.09, 1.09], "Si": [1.88]}, "height_over_the_clean_face's_outermost_heavy_atom_ang": 3.2, "binding_energy_eV": {"r²SCAN": 283.53, "RPBE": 283.57, "PBEsol": 283.52}, "shifts": [{"from": "free SiMe3Cl's C bonded to 3 H and Si", "eV": {"r²SCAN": -1.49, "RPBE": -1.57, "PBEsol": -1.39}, "initial-state_part_in_r²SCAN_eV": 0.78, "final-state_part_in_r²SCAN_eV": -2.27}], "in_r²SCAN": {"bader_charge_without_and_with_the_hole_e": [-0.74, -1.38], "species'_gain_of_bader_electrons_with_the_hole": 0.73, "range_of_the_like_atoms'_initial-state_shifts_from_this_one_eV": [0.0, 0.12], "correction_for_the_hole's_images_already_included_eV": -0.09}}, {"line": "Rh 3d5/2", "atom": "Rh5", "which_is": "surface Rh bonded to 9 Rh, and to C and Si of the species", "atoms_like_it_with_itself": 1, "bond_lengths_ang": {"Rh": "2.62 to 2.88", "species C": [2.12], "species Si": [2.36]}, "height_over_the_clean_face's_outermost_heavy_atom_ang": 0.3, "binding_energy_eV": {"r²SCAN": 307.31, "RPBE": 307.26, "PBEsol": 307.21}, "shifts": [{"from": "the substrate's own line", "eV": {"r²SCAN": 0.09, "RPBE": 0.04, "PBEsol": 0.0}, "initial-state_part_in_r²SCAN_eV": -0.23, "final-state_part_in_r²SCAN_eV": 0.32}], "in_r²SCAN": {"bader_charge_without_and_with_the_hole_e": [-0.22, -0.29], "correction_for_the_hole's_images_already_included_eV": 0.0}}, {"line": "Rh 3d5/2", "atom": "Rh6", "which_is": "surface Rh bonded to H and 9 Rh, and to C of the species", "atoms_like_it_with_itself": 1, "bond_lengths_ang": {"H": [1.83], "Rh": "2.62 to 2.75", "species C": [2.31]}, "height_over_the_clean_face's_outermost_heavy_atom_ang": 0.0, "binding_energy_eV": {"r²SCAN": 307.06, "RPBE": 307.04, "PBEsol": 307.04}, "shifts": [{"from": "the substrate's own line", "eV": {"r²SCAN": -0.16, "RPBE": -0.18, "PBEsol": -0.18}, "initial-state_part_in_r²SCAN_eV": -0.26, "final-state_part_in_r²SCAN_eV": 0.1}], "in_r²SCAN": {"bader_charge_without_and_with_the_hole_e": [0.04, -0.08], "correction_for_the_hole's_images_already_included_eV": 0.0}}, {"line": "Rh 3d5/2", "atom": "Rh7", "which_is": "surface Rh bonded to 9 Rh, and to Cl of the species", "atoms_like_it_with_itself": 3, "bond_lengths_ang": {"Rh": "2.66 to 2.71", "species Cl": [2.45]}, "height_over_the_clean_face's_outermost_heavy_atom_ang": 0.0, "binding_energy_eV": {"r²SCAN": 306.86, "RPBE": 306.85, "PBEsol": 306.86}, "shifts": [{"from": "the substrate's own line", "eV": {"r²SCAN": -0.36, "RPBE": -0.37, "PBEsol": -0.36}, "initial-state_part_in_r²SCAN_eV": -0.41, "final-state_part_in_r²SCAN_eV": 0.05}], "in_r²SCAN": {"bader_charge_without_and_with_the_hole_e": [0.06, -0.06], "correction_for_the_hole's_images_already_included_eV": 0.0}}, {"line": "Rh 3d5/2", "atom": "Rh8", "which_is": "surface Rh bonded to 9 Rh, and to Si of the species", "atoms_like_it_with_itself": 2, "bond_lengths_ang": {"Rh": "2.63 to 2.73", "species Si": [2.91]}, "height_over_the_clean_face's_outermost_heavy_atom_ang": 0.0, "binding_energy_eV": {"r²SCAN": 306.77, "RPBE": 306.77, "PBEsol": 306.78}, "shifts": [{"from": "the substrate's own line", "eV": {"r²SCAN": -0.45, "RPBE": -0.45, "PBEsol": -0.44}, "initial-state_part_in_r²SCAN_eV": -0.49, "final-state_part_in_r²SCAN_eV": 0.04}], "in_r²SCAN": {"bader_charge_without_and_with_the_hole_e": [-0.01, -0.12], "correction_for_the_hole's_images_already_included_eV": 0.0}}], "agreement_of_the_functionals": {"shifts_whose_sign_they_agree_on": 7, "shifts_whose_sign_they_disagree_on": 0, "other_shifts_within_0.1_eV_of_zero_in_one_or_more": 1, "their_mean_span": "0.15 eV, or 15% of the shifts' mean size"}, "clean_face's_top_atoms'_binding_energies_in_r²SCAN_eV": ["Rh bonded to 9 Rh, 0.0 Å deep: 306.79", "Rh bonded to 12 Rh, 2.2 Å deep: 307.41"], "structure": {"about": "In Å, with z along the outward normal. The atoms with lines are numbered, and the rest of the species and the slab's nearest atoms follow.", "cell_ang": [[10.714, 0.0, 0.0], [-5.357, 9.279, 0.0], [0.0, 0.0, 21.0]], "atoms": ["Si1 0.00 0.00 0.00", "Cl2 -1.89 6.85 -0.06", "C3 -1.24 2.63 -0.06", "C4 1.27 0.61 1.25", "Rh5 -0.62 1.49 -1.72", "Rh6 -1.95 3.74 -1.96", "Rh7 -1.92 8.41 -1.95", "Rh8 -1.95 -0.88 -1.98", "H -0.37 2.95 0.52", "H -1.83 3.63 -0.13", "H -1.92 2.05 0.57", "H 1.74 -0.26 1.73", "H 2.07 1.20 0.79", "H 0.79 1.20 2.03", "C -1.36 -0.78 1.05", "H -1.69 -0.07 1.82", "H -2.25 -1.10 0.50", "H -0.94 -1.66 1.55", "Rh 0.74 -0.89 -1.97", "Rh -0.56 6.08 -1.95", "Rh -3.28 6.08 -1.95", "Rh -4.58 -0.87 -2.01", "Rh -3.25 4.53 -4.11", "Rh -3.26 -0.11 -4.15", "Rh -0.60 9.16 -4.14", "Rh -1.91 -2.42 -4.15", "Rh -3.25 -3.20 -2.00", "Rh -3.26 9.17 -4.14", "Rh -0.57 -0.10 -4.13", "Rh -3.26 10.73 -1.99", "Rh -0.60 10.73 -2.00", "Rh -1.92 2.20 -4.15", "Rh -3.32 1.43 -2.01", "Rh -0.59 4.53 -4.13", "Rh -4.64 3.75 -2.00", "Rh -0.60 -3.21 -2.00", "Rh -1.93 6.85 -4.16", "Rh 0.80 3.78 -2.01", "Rh 0.74 2.20 -4.13"]}, "run_times": ["the ground state of a slab in VASP, in PBEsol and then RPBE and then r²SCAN (78 atoms): 2,353 s on 16 vCPUs (AMD EPYC).", "a core hole of a slab in VASP, in PBEsol and then RPBE and then r²SCAN, 8 runs (78 atoms): 1,533 to 2,833 s each on 16 vCPUs (AMD EPYC, Intel Xeon)."]}